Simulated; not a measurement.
{"formula": "MnSc3Se6", "space_group": "R3", "property": "magnetic moments under pressure", "method": {"name": "r²SCAN, from cells of slightly less and more volume with the shape and atoms relaxed, at 0 K", "program": "dft", "known_error": "In our tests of r²SCAN on three strongly magnetic metals, the net moment's fall with pressure was within 12% of the measured one in two of them, but three times too small in YFe₂, and in 29 crystals whose d ln m/d ln V was 1 or more, another meta-GGA found no magnetic order in half, and typically differed by a factor of two in the rest."}, "notes": ["The remaining notes are on the crystal's structure and ground state.", "Without a U, r²SCAN can turn an insulating sulfide or selenide with moments into a metal, as r²SCAN did GaV₄S₈ in our tests, though most such metals had no gap in HSE06 either.", "r²SCAN can give a metal moments that are too large, or that the real one lacks, and can choose the wrong order."], "caution": "The crystal's structure or ground state is in some doubt; see the notes after the results.", "values": {"log_moment_slope_with_log_volume": 0.57, "hydrostatic_bulk_modulus_GPa": 67.0}, "structure": {"cell": {"a": 6.673, "c": 18.304}, "sites": [["Mn", "3a", 0, 0, 0], ["Sc", "3a", 0, 0, 0.1867], ["Sc", "3a", 0, 0, 0.4995], ["Sc", "3a", 0, 0, 0.6862], ["Se", "9b", 0.003, 0.6917, 0.0912], ["Se", "9b", 0.0109, 0.3539, 0.2602]], "relaxed_in": "r²SCAN", "starting_structure": "a calculated one from the Alexandria database"}, "ground_state": {"method": "r²SCAN", "program": "dft", "energy_above_hull_meV_per_atom": 92, "magnetic_order": "ferromagnetic"}, "notes_on_the_results": {"notes": ["With 2% less and more volume (steps of 0.02 in ln V), and the shape and atoms relaxed, in the same magnetic order, the pressure changes by +1.40 and −1.28 GPa, which is a bulk modulus of 67.0 GPa. Each 1% of volume changes a by 0.35% and c by 0.30%.", "The integral of the spin density's size, which is 0.49 μB per atom, changes by −1.12% when squeezed and by +1.17% when stretched, so d ln m/d ln V is 0.57. The net moment doesn't change.", "The remaining notes are on the crystal's structure and ground state.", "The Mn ions lie on a symmetry axis and, by a rough count from the net moment, may have their d level partly filled. Uniform strains that split it led to no clearly lower state, but no run started from a Jahn–Teller distortion that alternates from ion to ion. So r²SCAN could have missed a gap that needs such a distortion, or an order of the orbitals or charges."]}, "run_times": {"this_property": ["r²SCAN relaxation in a fixed cell, 5 runs (10 atoms, 432 k-points, spin-polarised): from 31 s (1 step) to 71 s (4 steps) on 16 vCPUs (AMD EPYC), summing to 4.2 min."]}}